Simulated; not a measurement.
{"formula": "Na4Cu(P3O9)2·4H2O", "space_group": "P-1", "property": "orbital make-up of the electronic states", "method": {"name": "r²SCAN+U (U = 3 eV on Cu), with Löwdin's projections of the states", "program": "our DFT code", "known_error": "In our tests on eleven compounds of Cr to Ni, VASP's U, which acts on other orbitals than our DFT code's, gave the d states 1 to 9 points more of the valence edge, in one made the lowest empty state another band's, and moved the d states' centre up by up to 0.4 eV and the anion's p down by up to 0.6 in the five where those were compared, while another choice of orbitals often changes a share by 10 to 60% of itself."}, "notes": ["Our DFT code projects the states on free atoms' orbitals, made orthogonal by Löwdin's method, and our own script averages over energy, so counts and shares are approximate.", "A shell's centre is the mean energy of the middle 80% of its filled states, over all its element's atoms, and its marks are the means around their 10% and 90% points. Its count includes its share of the bonds, so a formally empty shell has one too.", "What a shell has below the lowest energy that is counted, as in the 2s bands of N, O and F, is left out, so its count can be short.", "Energies are from the valence-band top, and states are counted down to −12 eV. A shell may have gaps between its marks, so its centre is a mean and needn't be a level. Weight in a distant band can pull a mark far out, and the centre too.", "The U lowers the filled states of the shell that it acts on and raises the empty ones, so these figures depend on its size.", "The shares of the highest filled and the lowest empty state are means over any states that are degenerate with them. Those within 0.3 eV can differ, since a flatter band nearby can outweigh that state.", "The rest of the states lies in shells that aren't named, such as most elements' outer s, or in no orbital, as between the atoms. Most metals' empty p shells aren't projected on, so their neighbours' counts and shares take in part of that weight.", "The remaining notes are on the crystal's structure and ground state.", "In our tests on ten oxides and oxychlorides of divalent Cu, the gap in r²SCAN with a U missed measured ones by 0.4 eV on average, and was from 1.0 too narrow to 0.4 too wide.", "r²SCAN+U can choose the wrong magnetic order, or give one to a crystal that really has none."], "caution": "The crystal's structure or ground state is in some doubt; see the notes after the results.", "values": {"filled_shells": {"Cu 3d": {"electrons_per_atom": 9.1, "centre_eV": -2.68, "lower_mark_eV": -5.1, "upper_mark_eV": -0.7}, "H 1s": {"electrons_per_atom": 0.4, "centre_eV": -6.68, "lower_mark_eV": -7.5, "upper_mark_eV": -3.8}, "P 3p": {"electrons_per_atom": 1.2, "centre_eV": -5.64, "lower_mark_eV": -9.9, "upper_mark_eV": -1.9}, "O 2p": {"electrons_per_atom": 5.0, "centre_eV": -3.05, "lower_mark_eV": -7.3, "upper_mark_eV": -0.7}}, "shares_within_0.3_eV_of_the_valence_band_top_percent": {"O 2p": 68, "Cu 3d": 28, "P 3p": 1, "the rest": 4}, "shares_within_0.3_eV_of_the_conduction_band_bottom_percent": {"Cu 3d": 75, "O 2p": 19, "P 3p": 1, "the rest": 5}, "shares_of_the_highest_filled_state_percent": {"O 2p": 55, "Cu 3d": 40, "P 3p": 1, "the rest": 4}, "shares_of_the_lowest_empty_state_percent": {"Cu 3d": 75, "O 2p": 19, "P 3p": 1, "the rest": 6}, "other_spins_edge_below_the_valence_band_top_eV": 0.22, "other_spins_edge_above_the_conduction_band_bottom_eV": 2.66, "top_and_bottom_have_opposite_spins": false}, "structure": {"cell": {"a": 7.038, "b": 7.82, "c": 8.345, "alpha": 85.16, "beta": 77.88, "gamma": 82.32}, "sites": [["Na", "2i", 0.102, 0.3203, 0.5893], ["Na", "2i", 0.3471, 0.422, 0.2022], ["Cu", "1a", 0, 0, 0], ["H", "2i", 0.042, 0.5866, 0.8347], ["H", "2i", 0.0516, 0.3932, 0.892], ["H", "2i", 0.2457, 0.788, 0.8084], ["H", "2i", 0.2622, 0.7525, 0.9917], ["P", "2i", 0.2122, 0.0154, 0.2949], ["P", "2i", 0.3436, 0.7122, 0.488], ["P", "2i", 0.442, 0.2084, 0.8402], ["O", "2i", 0.013, 0.5184, 0.174], ["O", "2i", 0.0708, 0.9343, 0.2213], ["O", "2i", 0.166, 0.7914, 0.9213], ["O", "2i", 0.1746, 0.2001, 0.3296], ["O", "2i", 0.2257, 0.5848, 0.4452], ["O", "2i", 0.236, 0.906, 0.4628], ["O", "2i", 0.2347, 0.1844, 0.9067], ["O", "2i", 0.3998, 0.6993, 0.6504], ["O", "2i", 0.4296, 0.9778, 0.1836], ["O", "2i", 0.4562, 0.2799, 0.6502], ["O", "2i", 0.4617, 0.6785, 0.0734]], "relaxed_in": "r²SCAN+U (U = 3 eV on Cu)", "starting_structure": "a measured one from the Crystallography Open Database"}, "ground_state": {"method": "r²SCAN+U", "program": "our DFT code", "energy_above_hull_meV_per_atom": 24, "magnetic_order": "ferromagnetic", "kind_of_order_is_decided_in_this_method": false}, "notes_on_the_results": {"notes": ["The remaining notes are on the crystal's structure and ground state.", "The magnetic order is undecided, since the lowest states are too close to rank with confidence. The spins lie 7.0 Å or more apart and hardly couple, so they would be paramagnetic at all but the lowest temperatures.", "The electrons with a U may settle in several states, and this is the lowest that a search found in this cell."]}, "run_times": {"this_property": ["Our DFT code, r²SCAN+U single point with density of states (41 atoms, 48 k-points, 392-point k-mesh for the density of states, spin-polarised): 16 min on 16 vCPUs (AMD EPYC)."]}}